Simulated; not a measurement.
{"formula": "KC6HO4Cl2·2H2O", "space_group": "P2_1/c", "property": "Bader charges", "method": {"name": "r²SCAN+rVV10, with Bader's analysis of the density", "program": "our DFT code", "known_error": "In our tests on over 100 crystals, our DFT code's and VASP's mean charges of an element differed by 0.01 e in the median, and by about 0.3 e at most, in perchlorates, where our DFT code's match a calculation with all the electrons."}, "notes": ["Sites are numbered by element in the order of the structure's list, and are given only where an element's atoms differ by 0.05 e or more.", "A Bader charge is not an oxidation state: in a salt it's usually smaller, and in an alloy it also counts how the atoms share the space.", "Our own script averages the atoms' charges, and gives any maximum of the density on a bond between two like atoms of a non-metal or metalloid to those atoms.", "The remaining notes are on the crystal's structure and ground state.", "The gap in r²SCAN+rVV10 is typically 20 to 30% too narrow, by our tests."], "structure": {"cell": {"a": 9.828, "b": 15.208, "c": 6.166, "beta": 98.15}, "sites": [["K", "4e", 0.1845, 0.0579, 0.1559], ["H", "4e", 0.2103, 0.2114, 0.8088], ["H", "4e", 0.3341, 0.1108, 0.6603], ["H", "4e", 0.3629, 0.2109, 0.9253], ["H", "4e", 0.3755, 0.0228, 0.5508], ["H", "4e", 0.4985, 0.6555, 0.9578], ["C", "4e", 0.0503, 0.7347, 0.3473], ["C", "4e", 0.1059, 0.6798, 0.8677], ["C", "4e", 0.1517, 0.6573, 0.3782], ["C", "4e", 0.2481, 0.6614, 0.8993], ["C", "4e", 0.2968, 0.6769, 0.4084], ["C", "4e", 0.3441, 0.7385, 0.9218], ["O", "4e", 0.0741, 0.217, 0.191], ["O", "4e", 0.1058, 0.5822, 0.3771], ["O", "4e", 0.2872, 0.173, 0.8674], ["O", "4e", 0.3011, 0.5869, 0.9078], ["O", "4e", 0.3722, 0.0861, 0.5331], ["O", "4e", 0.4757, 0.7206, 0.9547], ["Cl", "4e", 0.0049, 0.0917, 0.6523], ["Cl", "4e", 0.4106, 0.5901, 0.4325]], "relaxed_in": "r²SCAN+rVV10", "starting_structure": "a measured one from the Crystallography Open Database"}, "values": {"mean_charges_e": {"K": 0.89, "H": 0.64, "C": 0.62, "O": -1.22, "Cl": -0.22}, "charges_of_unlike_sites_e": {"H1": 0.64, "H2": 0.64, "H3": 0.61, "H4": 0.62, "H5": 0.67, "C1": 0.95, "C2": 0.02, "C3": 1.01, "C4": 0.97, "C5": 0.08, "C6": 0.67, "O1": -1.2, "O2": -1.19, "O3": -1.25, "O4": -1.21, "O5": -1.26, "O6": -1.22}, "mean_basin_volumes_Å3": {"K": 19.8, "H": 1.8, "C": 7.0, "O": 16.9, "Cl": 27.1}}, "ground_state": {"method": "r²SCAN+rVV10", "program": "our DFT code", "energy_above_hull_meV_per_atom": 228, "magnetic_order": "none"}, "notes_on_the_results": {"notes": ["The remaining notes are on the crystal's structure and ground state.", "Its volume ends 7% smaller than in the measured structure from which it began. The calculation leaves out thermal and zero-point expansion."]}, "run_times": {"this_property": ["Our DFT code, r²SCAN+rVV10 single point with Bader charges (80 atoms, 48 k-points): 58 s on 16 vCPUs (AMD EPYC)."]}}